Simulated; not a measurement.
{"formula": "YbSiO3", "space_group": "Pm-3m", "property": "relaxed structure and formation energy", "method": {"name": "r²SCAN", "program": "our DFT code", "known_error": "On oxides and halides in our tests, it missed measured formation enthalpies by 0.07 eV per atom and volumes by 1% on average. Its competing phases and elements may have used any of our builds. Put on one zero, their energies agreed within 0.13 meV per atom in nine of ten, but about one magnetic run in fifty ended in another state."}, "notes": ["A learned potential took the relaxation's first steps, and DFT finished it. No distortion of lower symmetry was looked for, except any that an order of spins or orbitals brings, so the crystal may be unstable against one.", "The values with spin–orbit coupling rest on a further run, with no atom moved. All the others leave it out. In our tests on six compounds, our DFT code and VASP differed by 0.01 eV per atom on average in the coupling's effect on the formation energy.", "The hull is built from a list of measured and predicted phases of these elements, in the same method. Most of those were relaxed by a learned potential and then loosely by DFT, which in a few left the potential's cell as it was.", "The formation energy is relative to fcc Yb, diamond Si and O₂ molecules.", "r²SCAN binds trivalent Yb too weakly, by about 0.6 eV for each Yb atom beyond its usual error, and divalent YbCl₂ by 0.4, in our tests against measurement."], "caution": "Some of these results are doubtful; see the notes after them.", "values": {"formation_energy_eV_per_atom": -2.958, "energy_above_hull_meV_per_atom": 254, "cohesive_energy_eV_per_atom": 6.0, "band_gap_eV": 0.0, "states_at_fermi_level_per_eV_per_atom": null, "unenhanced_sommerfeld_coefficient_mJ_per_K2_per_mol_of_atoms": null, "density_g_per_cm3": 8.83, "volume_Å3_per_atom": 9.37, "magnetic_order": "none", "formation_energy_with_spin_orbit_eV_per_atom": -2.936, "band_gap_with_spin_orbit_eV": 0.0, "states_at_fermi_level_with_spin_orbit_per_eV_per_atom": null, "dimensions_of_bonding": 3, "is_polar": false, "nearest_neighbours_Å": {"Si–O": 1.8, "Yb–O": 2.55}, "neighbours": {"Yb": "12 O at 2.55 Å [YbO₁₂ cuboctahedron]", "Si": "6 O at 1.80 Å [SiO₆ octahedron]", "O": "2 Si at 1.80 Å (180° apart) and 4 Yb at 2.55 Å"}, "shortest_distances_of_other_pairs_Å": {"Yb–Si": 3.12, "Yb–Yb": 3.6, "Si–Si": 3.6}, "lowest_mixture_of_other_formulas": [{"formula": "Yb3SiO6", "space_group": "Cmc2_1", "share_of_atoms": 0.667, "formation_energy_eV_per_atom": -3.458, "structure_is_by_analogy": true}, {"formula": "SiO2", "space_group": "P3_221", "share_of_atoms": 0.3, "formation_energy_eV_per_atom": -3.021, "structure_is_from": "the Materials Project"}, {"formula": "Si", "share_of_atoms": 0.033}], "energy_above_that_mixture_meV_per_atom": 254}, "structure": {"cell": {"a": 3.605}, "sites": [["Yb", "1a", 0, 0, 0], ["Si", "1b", 0.5, 0.5, 0.5], ["O", "3c", 0, 0.5, 0.5]], "relaxed_in": "r²SCAN", "before_relaxation": {"source": "a calculated one from the Open Quantum Materials Database", "space_group": "Pm-3m", "cell": {"a": 3.532}, "sites": [["Yb", "1a", 0, 0, 0], ["Si", "1b", 0.5, 0.5, 0.5], ["O", "3c", 0, 0.5, 0.5]]}}, "notes_on_the_results": {"notes": ["Through its 12 O, Yb shares faces with 6 Yb and 8 Si, and corners with 12 Yb. Through its 6 O, Si shares faces with 8 Yb, and corners with 6 Si (Si–O–Si 180°).", "Another structure of this formula, one built by analogy with a form of CaSiO₃, in space group P-1, lies 227 meV per atom below the crystal. That structure has a formation energy of −3.185 eV per atom and 13.5 Å³ per atom, and is listed with 30 atoms in its primitive cell. On its own mesh of k-points, that structure's gap is zero in r²SCAN.", "No moments survive from a start with parallel spins.", "Any gap is under 0.05 eV, as the valence and conduction bands touch or nearly do. r²SCAN puts ytterbium's filled 4f states too high, which often closes a gap. In that functional the crystal's electrons nearly fill whole bands, so the real one may well be a semiconductor.", "With spin–orbit coupling it has no gap, as the valence and conduction bands touch. Without it there is none, as they touch.", "No value is given for the states at the Fermi level or the Sommerfeld coefficient, since the states vary too steeply with energy there for an average to describe them."]}, "run_times": {"relaxation_and_ground_state": ["The learned potential PET-MAD, first guess at the structure, which DFT may not use (5 atoms): 15 s on 4 vCPUs (AMD EPYC).", "Our DFT code, r²SCAN single point, 3 runs (5 atoms): from 7 s (500 k-points, light settings) to 8 s (2,048 k-points) on 4 vCPUs (Intel Xeon), summing to 23 s.", "Our DFT code, r²SCAN relaxation (5 atoms, 864 k-points, 6 steps): 12 s on 4 vCPUs (Intel Xeon).", "Our DFT code, r²SCAN single point (5 atoms, 500 k-points, spin-polarised, light settings): 8 s on 4 vCPUs (Intel Xeon).", "Our DFT code, r²SCAN single point with band energies, 4 runs (5 atoms, 11×11×11 k-mesh): from 6 s (bands at 15 k-points) to 12 s (bands at 507 k-points) on 4 vCPUs (Intel Xeon), summing to 37 s.", "Our DFT code, r²SCAN single point with density of states (5 atoms, 500 k-points, 4,000-point k-mesh for the density of states): 7 s on 4 vCPUs (Intel Xeon).", "Our DFT code, r²SCAN+SOC single point with density of states (5 atoms, 500 k-points, 4,000-point k-mesh for the density of states): 9 s on 16 vCPUs (Intel Xeon).", "Our DFT code, r²SCAN+SOC single point with band energies (5 atoms, 500 k-points, bands at 9 k-points): 9 s on 4 vCPUs (Intel Xeon).", "Together these used 9.8 vCPU-minutes."]}}